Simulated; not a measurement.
{"formula": "Sc2AuGe2", "space_group": "P4/mbm", "property": "Bader charges", "method": {"name": "r²SCAN, with Bader's analysis of the density", "program": "our DFT code", "known_error": "In our tests on over 100 crystals, our DFT code's and VASP's mean charges of an element differed by 0.01 e in the median, and by about 0.3 e at most, in perchlorates, where our DFT code's match a calculation with all the electrons."}, "notes": ["A Bader charge is not an oxidation state: in a salt it's usually smaller, and in an alloy it also counts how the atoms share the space.", "Our own script averages the atoms' charges, and gives any maximum of the density on a bond between two like atoms of a non-metal or metalloid to those atoms.", "Electrons between the atoms, as in an electride, count as an atom's unless the density has a maximum there.", "The values leave out spin–orbit coupling."], "values": {"mean_charges_e": {"Sc": 1.54, "Au": -1.14, "Ge": -0.97}, "mean_basin_volumes_Å3": {"Sc": 11.6, "Au": 26.1, "Ge": 21.5}}, "structure": {"cell": {"a": 6.768, "c": 4.032}, "sites": [["Sc", "4g", 0.173, 0.673, 0], ["Au", "2b", 0, 0, 0.5], ["Ge", "4h", 0.37, 0.87, 0.5]], "relaxed_in": "r²SCAN", "starting_structure": "a calculated one from the Alexandria database"}, "ground_state": {"method": "r²SCAN", "program": "our DFT code", "energy_above_hull_meV_per_atom": 44, "magnetic_order": "none"}, "run_times": {"this_property": ["Our DFT code, r²SCAN single point with Bader charges (10 atoms, 504 k-points): 25 s on 4 vCPUs (AMD EPYC)."]}}